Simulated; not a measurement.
{"series": "elimination from an adsorbed fragment, as the face changes (reaction: SiH₂Cl* + H* → SiH₂* + HCl(g); crystal: Ge; cover of the other sites: H)", "what_changes": "the face", "about": "These values are gathered from the members' own records, and the series may have further members that aren't given here. A pair of members is compared in the methods that have both. The methods disagree on it if two put it in opposite orders, each by more than any stated margin, and it's otherwise too close to tell if one is within that margin. Signs are counted likewise. A percentage is null where the mean size is within the margin. Agreement between methods doesn't show that they're right.", "quantities": [{"quantity": "the reaction energy, in eV", "methods_and_checks": ["Plane-wave PAW DFT on slabs in the DFT code, with no zero-point terms. A learned potential proposed the structures, r²SCAN+rVV10 converged them, and any other method is a single point on those. This sort of step hasn't been checked against measurements. Where 17 of our saddles' energies from the gas were set against experiments, mostly for small molecules on silicon and metals, r²SCAN+rVV10 was off by 0.38 eV on average (70% of their mean size), and too low in 16. On the same structures the error was 0.30 eV (55%) in rev-vdW-DF2, 0.28 eV (51%) in RPBE. RPBE has no dispersion term, so can put a state that dispersion binds, as it does a large adsorbed molecule, far too high. The methods' agreement is therefore also counted without it."], "members": [{"member": "(001)-2×1, at the two atoms of one dimer (Ge–SiH₂Cl and Ge–H)", "note": "Its own record lists a doubt.", "r²SCAN+rVV10": 2.0, "HSE06-D3(BJ)": 2.04, "rev-vdW-DF2": 1.85, "RPBE": 1.65, "ωB97M-V": 2.16}, {"member": "(110), at two bonded surface atoms (Ge–SiH₂Cl and Ge–H)", "note": "Its own record lists a doubt.", "r²SCAN+rVV10": 2.42, "HSE06-D3(BJ)": 2.47, "rev-vdW-DF2": 2.28, "RPBE": 1.96}], "agreement": {"margin": 0.03, "all methods but RPBE": {"on_each_member's_sign": {"agree": 2, "disagree": 0}, "on_each_pair's_order": {"agree": 1, "disagree": 0}}, "all methods": {"on_each_member's_sign": {"agree": 2, "disagree": 0}, "on_each_pair's_order": {"agree": 1, "disagree": 0}}, "HSE06-D3(BJ) against r²SCAN+rVV10": {"on_each_member's_sign": {"agree": 2, "disagree": 0}, "on_each_pair's_order": {"agree": 1, "disagree": 0}, "mean_difference": 0.045, "mean_absolute_difference_as_percent_of_the_mean_size": 2.0, "mean_absolute_difference_in_changes_between_members_as_percent_of_their_mean_size": 2.4}, "rev-vdW-DF2 against r²SCAN+rVV10": {"on_each_member's_sign": {"agree": 2, "disagree": 0}, "on_each_pair's_order": {"agree": 1, "disagree": 0}, "mean_difference": -0.145, "mean_absolute_difference_as_percent_of_the_mean_size": 6.6, "mean_absolute_difference_in_changes_between_members_as_percent_of_their_mean_size": 2.4}, "RPBE against r²SCAN+rVV10": {"on_each_member's_sign": {"agree": 2, "disagree": 0}, "on_each_pair's_order": {"agree": 1, "disagree": 0}, "mean_difference": -0.405, "mean_absolute_difference_as_percent_of_the_mean_size": 18.3, "mean_absolute_difference_in_changes_between_members_as_percent_of_their_mean_size": 26.2}}}]}